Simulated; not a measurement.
{"formula": "YAuS2", "space_group": "C2/c", "property": "orbital make-up of the electronic states", "method": {"name": "r²SCAN+rVV10, with Löwdin's projections of the states", "program": "our DFT code", "known_error": "In our tests on 61 crystals, our DFT code and VASP agreed within 0.05 eV on a centre and 1 point on a share nine times in ten, but another choice of orbitals often changes a share by 10 to 60% of itself, and typically moves a centre by 0.1 eV, or by 0.3 for an early metal's d and 0.7 for a metal's p."}, "notes": ["Our DFT code projects the states on free atoms' orbitals, made orthogonal by Löwdin's method, and our own script averages over energy, so counts and shares are approximate.", "A shell's centre is the mean energy of the middle 80% of its filled states, over all its element's atoms, and its marks are the means around their 10% and 90% points. Its count includes its share of the bonds, so a formally empty shell has one too.", "Energies are from the valence-band top, and states are counted down to −12 eV, or −17 for Y 4d and S 3p. A shell may have gaps between its marks, so its centre is a mean and needn't be a level. Weight in a distant band can pull a mark far out, and the centre too.", "The shares of the highest filled and the lowest empty state are means over any states that are degenerate with them. Those within 0.3 eV can differ, since a flatter band nearby can outweigh that state.", "The rest of the states lies in shells that aren't named, such as most elements' outer s, or in no orbital, as between the atoms. Most metals' empty p shells aren't projected on, so their neighbours' counts and shares take in part of that weight.", "The d shell of Y is wide enough to take in part of the neighbours' states, so its weight in the filled states can be too high.", "These states are calculated without spin–orbit coupling, which would split Au 5d.", "The remaining notes are on the crystal's structure and ground state.", "The gap in r²SCAN+rVV10 is typically 20 to 30% too narrow, by our tests.", "With spin–orbit coupling a gap in r²SCAN+rVV10 is usually too narrow, so it needn't be nearer the real one than the gap without."], "caution": "The crystal's structure or ground state is in some doubt; see the notes after the results.", "values": {"filled_shells": {"Y 4d": {"electrons_per_atom": 1.7, "centre_eV": null, "lower_mark_eV": null, "upper_mark_eV": -1.0}, "Au 5d": {"electrons_per_atom": 9.5, "centre_eV": -2.65, "lower_mark_eV": -4.5, "upper_mark_eV": -1.1}, "S 3p": {"electrons_per_atom": 4.8, "centre_eV": -2.56, "lower_mark_eV": -4.8, "upper_mark_eV": -0.7}}, "shares_within_0.3_eV_of_the_valence_band_top_percent": {"S 3p": 56, "Au 5d": 28, "Y 4d": 3, "the rest": 13}, "shares_within_0.3_eV_of_the_conduction_band_bottom_percent": {"Y 4d": 66, "S 3p": 6, "Au 5d": 1, "the rest": 27}, "shares_of_the_highest_filled_state_percent": {"S 3p": 69, "Au 5d": 22, "the rest": 9}, "shares_of_the_lowest_empty_state_percent": {"Y 4d": 68, "S 3p": 4, "the rest": 28}}, "structure": {"cell": {"a": 13.744, "b": 4.064, "c": 7.145, "beta": 101.89}, "sites": [["Y", "4c", 0.25, 0.25, 0], ["Au", "4a", 0, 0, 0], ["S", "8f", 0.1473, 0.2532, 0.6308]], "relaxed_in": "r²SCAN+rVV10", "starting_structure": "a calculated one from the Alexandria database"}, "ground_state": {"method": "r²SCAN+rVV10", "program": "our DFT code", "energy_above_hull_meV_per_atom": 65, "magnetic_order": "none"}, "notes_on_the_results": {"notes": ["Part of Y 4d lies far down, among the s bands, which pull its lower mark down to −11.8 eV, and can pull its centre too, which comes out at −3.60 eV, so neither is given as a value.", "The remaining notes are on the crystal's structure and ground state.", "Another structure of this formula, one built by analogy with a form of YCuS₂, in space group Pnma, lies 24 meV per atom below the crystal."]}, "run_times": {"this_property": ["Our DFT code, r²SCAN+rVV10 single point with density of states (8 atoms, 196 k-points, 1,568-point k-mesh for the density of states): 12 s on 16 vCPUs (AMD EPYC)."]}}